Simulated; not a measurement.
{"formula": "Mg2SnTa2O8", "space_group": "C2/c", "property": "phonon spectrum", "method": {"name": "harmonic phonons by finite displacements in r²SCAN", "program": "Our DFT code for the forces and phonopy 4.13 for the interpolation, with our own scripts for the force constants and sums", "known_error": "In our tests of r²SCAN, 11 of 136 crystals with a measured structure had an imaginary mode, and in 7 crystals whose lowest mode was at 20i to 73i cm⁻¹, VASP's lay within 9 cm⁻¹ of it."}, "notes": ["The force constants are from frozen waves at 6 distinct wavevectors, on a superlattice that is at least 10 Å across.", "The LO–TO splitting is from Born charges and ε∞ found by perturbation theory in our DFT code with r²SCAN.", "The optical frequencies at Γ are without the shift of the longitudinal modes.", "The zone's boundary is listed only where a wave doubles the cell.", "The dispersion's lines are in the reciprocal axes of the conventional cell, and run from Γ up to the wave that doubles the primitive cell. A point with * is interpolated, which is least sure for the lowest branches, and can make a real mode imaginary. At ζ = 0 the longitudinal modes have their shift for that direction. A mode with * that lies below the lowest calculated one may be the interpolation's own error.", "A negative frequency is an imaginary one.", "Wavevectors q are in the reciprocal axes of the conventional cell.", "The values leave out spin–orbit coupling.", "The remaining notes are on the crystal's structure and ground state.", "In a wide-gap oxide of Ti, V, Nb, Ta, Mo or W, the gap in r²SCAN is typically 0 to 15% below the measured edge of absorption, by our tests."], "caution": "Some of these results are doubtful; see the notes after them.", "values": {"has_imaginary_modes": true, "most_imaginary_frequency_cm-1": -61, "most_imaginary_at": "q = (1, 0, 0)", "highest_frequency_cm-1": 827, "optical_frequencies_at_gamma_cm-1": [-60, 50, 54, 57, 74, 93, 96, 96, 97, 112, 123, 123, 144, 154, 166, 171, 173, 184, 194, 195, 204, 205, 214, 225, 231, 239, 241, 241, 255, 266, 270, 272, 281, 285, 307, 315, 326, 335, 343, 345, 352, 359, 370, 398, 399, 399, 412, 419, 439, 453, 456, 469, 474, 483, 493, 516, 518, 524, 524, 549, 552, 591, 596, 605, 607, 612, 616, 647, 657, 665, 754, 787, 796, 810, 810], "highest_longitudinal_frequency_at_gamma_cm-1": 827, "frequencies_at_zone_boundary_cm-1": {"q = (1, 0, 0)": [-61, 32, 32, 38, 38, 65, 73, 74, 81, 89, 98, 110, 118, 120, 126, 129, 149, 164, 166, 189, 193, 196, 198, 211, 212, 220, 223, 236, 241, 245, 252, 252, 257, 261, 281, 291, 307, 311, 318, 329, 334, 339, 343, 352, 361, 370, 399, 400, 406, 410, 447, 450, 454, 464, 476, 490, 496, 498, 509, 518, 519, 527, 550, 566, 588, 599, 606, 616, 620, 623, 634, 670, 754, 785, 787, 802, 810, 811], "q = (1/2, 1/2, 0)": [-60, 7, 47, 61, 65, 73, 75, 76, 81, 99, 100, 116, 122, 123, 130, 138, 150, 151, 160, 185, 199, 199, 203, 217, 222, 227, 230, 235, 244, 247, 253, 254, 269, 270, 278, 279, 282, 285, 306, 330, 338, 345, 358, 366, 385, 388, 394, 397, 404, 404, 425, 426, 444, 448, 464, 480, 485, 485, 500, 507, 533, 537, 551, 558, 591, 593, 596, 619, 643, 649, 652, 694, 703, 731, 791, 808, 814, 814], "q = (1/2, 1/2, 1/2)": [-38, -36, 38, 38, 73, 74, 76, 81, 89, 96, 110, 116, 121, 137, 144, 147, 157, 166, 189, 192, 203, 203, 206, 208, 214, 221, 227, 240, 240, 243, 247, 248, 251, 262, 286, 288, 295, 298, 315, 325, 330, 336, 342, 348, 375, 376, 377, 379, 398, 402, 420, 429, 436, 443, 466, 482, 489, 501, 508, 518, 532, 535, 568, 570, 574, 577, 625, 628, 649, 657, 662, 685, 686, 699, 799, 806, 809, 816], "q = (1, 0, 1/2)": [11, 11, 50, 50, 68, 68, 82, 82, 86, 86, 120, 120, 126, 126, 143, 143, 150, 150, 170, 170, 188, 188, 206, 206, 211, 211, 239, 239, 248, 248, 255, 255, 264, 264, 272, 272, 284, 284, 303, 303, 339, 339, 353, 353, 366, 366, 396, 396, 406, 406, 419, 419, 456, 456, 486, 486, 500, 500, 507, 507, 521, 521, 567, 567, 591, 591, 618, 618, 652, 652, 669, 669, 708, 708, 798, 798, 810, 810], "q = (0, 0, 1/2)": [17, 17, 51, 51, 70, 70, 83, 83, 88, 88, 112, 112, 132, 132, 138, 138, 149, 149, 159, 159, 193, 193, 211, 211, 212, 212, 232, 232, 247, 247, 253, 253, 260, 260, 273, 273, 298, 298, 310, 310, 329, 329, 351, 351, 364, 364, 396, 396, 404, 404, 424, 424, 462, 462, 480, 480, 504, 504, 508, 508, 515, 515, 565, 565, 594, 594, 629, 629, 632, 632, 685, 685, 703, 703, 802, 802, 806, 806]}, "dispersion_cm-1": {"(ζ, 0, 0)": {"ζ = 0": [-60, 0, 0, 0, 51, 54, 57, 74, 93, 96, 97, 109, 123, 123, 130, 144, 154, 166, 171, 184, 194, 195, 197, 204, 213, 214, 225, 231, 239, 241, 245, 255, 266, 270, 279, 285, 307, 311, 315, 326, 335, 343, 345, 352, 361, 370, 398, 399, 412, 419, 439, 446, 453, 469, 474, 483, 483, 498, 518, 524, 524, 525, 552, 569, 591, 596, 605, 607, 612, 627, 647, 665, 754, 786, 787, 802, 810, 810], "ζ = 1/2*": [-61, 19, 20, 41, 49, 49, 62, 76, 82, 92, 109, 112, 117, 119, 129, 136, 150, 166, 168, 187, 192, 193, 201, 206, 213, 217, 227, 230, 240, 244, 247, 253, 264, 264, 281, 288, 307, 311, 317, 326, 334, 343, 343, 352, 361, 370, 398, 399, 411, 412, 446, 446, 453, 466, 478, 481, 491, 498, 517, 518, 523, 526, 551, 568, 589, 598, 606, 609, 617, 624, 641, 668, 754, 785, 787, 802, 810, 810], "ζ = 1": [-61, 32, 32, 38, 38, 65, 73, 74, 81, 89, 98, 110, 118, 120, 126, 129, 149, 164, 166, 189, 193, 196, 198, 211, 212, 220, 223, 236, 241, 245, 252, 252, 257, 261, 281, 291, 307, 311, 318, 329, 334, 339, 343, 352, 361, 370, 399, 400, 406, 410, 447, 450, 454, 464, 476, 490, 496, 498, 509, 518, 519, 527, 550, 566, 588, 599, 606, 616, 620, 623, 634, 670, 754, 785, 787, 802, 810, 811]}, "(0, ζ, 0)": {"ζ = 0": [-60, 0, 0, 0, 50, 57, 74, 78, 93, 96, 97, 111, 112, 123, 123, 144, 154, 166, 171, 173, 184, 195, 201, 204, 205, 219, 225, 231, 239, 241, 250, 255, 267, 270, 272, 281, 285, 307, 315, 326, 335, 343, 352, 359, 367, 378, 398, 399, 399, 412, 438, 439, 453, 456, 474, 483, 493, 499, 516, 518, 524, 533, 549, 552, 591, 596, 605, 607, 616, 644, 647, 657, 754, 761, 787, 796, 810, 827], "ζ = 1/3*": [-67, 16, 45, 55, 56, 71, 71, 83, 93, 103, 104, 110, 120, 124, 129, 139, 145, 159, 163, 175, 195, 198, 206, 212, 221, 225, 226, 230, 244, 248, 248, 254, 261, 268, 277, 284, 286, 298, 305, 332, 335, 347, 356, 358, 371, 390, 390, 397, 402, 416, 425, 442, 448, 453, 455, 480, 481, 496, 499, 515, 533, 533, 547, 557, 592, 594, 594, 615, 645, 645, 647, 680, 715, 744, 793, 803, 810, 822], "ζ = 1/2*": [-60, 15, 46, 65, 66, 69, 69, 77, 88, 96, 100, 117, 123, 124, 129, 139, 150, 151, 160, 185, 193, 203, 207, 217, 219, 227, 229, 236, 246, 246, 250, 260, 260, 273, 278, 279, 285, 285, 303, 330, 337, 347, 356, 369, 381, 391, 395, 396, 403, 404, 424, 427, 444, 452, 460, 481, 481, 492, 497, 507, 532, 539, 550, 558, 590, 594, 596, 619, 643, 650, 651, 694, 703, 731, 791, 809, 811, 816], "ζ = 1": [-61, 32, 32, 38, 38, 65, 73, 74, 81, 89, 98, 110, 118, 120, 126, 129, 149, 164, 166, 189, 193, 196, 198, 211, 212, 220, 223, 236, 241, 245, 252, 252, 257, 261, 281, 291, 307, 311, 318, 329, 334, 339, 343, 352, 361, 370, 399, 400, 406, 410, 447, 450, 454, 464, 476, 490, 496, 498, 509, 518, 519, 527, 550, 566, 588, 599, 606, 616, 620, 623, 634, 670, 754, 785, 787, 802, 810, 811]}, "(0, 0, ζ)": {"ζ = 0": [-60, 0, 0, 0, 54, 57, 74, 74, 93, 96, 97, 99, 113, 123, 123, 144, 154, 166, 171, 174, 184, 194, 195, 204, 214, 214, 225, 231, 239, 241, 253, 255, 266, 270, 278, 285, 307, 315, 326, 335, 335, 343, 345, 352, 359, 370, 398, 399, 412, 413, 419, 439, 453, 469, 474, 483, 485, 500, 516, 518, 524, 524, 552, 580, 591, 596, 605, 607, 612, 647, 650, 665, 747, 754, 787, 801, 810, 810], "ζ = 1/4*": [-55, 32, 41, 59, 60, 69, 76, 80, 88, 97, 100, 110, 121, 121, 128, 142, 156, 162, 164, 171, 184, 189, 192, 210, 211, 225, 227, 242, 242, 247, 248, 253, 259, 273, 274, 275, 296, 300, 313, 321, 328, 340, 342, 347, 369, 377, 391, 408, 412, 419, 422, 432, 436, 477, 478, 480, 490, 496, 512, 515, 518, 522, 557, 575, 587, 596, 616, 617, 632, 645, 652, 673, 722, 742, 791, 801, 808, 810], "ζ = 1/2": [17, 17, 51, 51, 70, 70, 83, 83, 88, 88, 112, 112, 132, 132, 138, 138, 149, 149, 159, 159, 193, 193, 211, 211, 212, 212, 232, 232, 247, 247, 253, 253, 260, 260, 273, 273, 298, 298, 310, 310, 329, 329, 351, 351, 364, 364, 396, 396, 404, 404, 424, 424, 462, 462, 480, 480, 504, 504, 508, 508, 515, 515, 565, 565, 594, 594, 629, 629, 632, 632, 685, 685, 703, 703, 802, 802, 806, 806]}}, "density_of_states": {"bin_width_cm-1": 50, "percent_of_modes": [3, 9, 8, 8, 11, 9, 7, 6, 7, 6, 5, 5, 5, 3, 2, 2, 4], "percent_imaginary": 1.4}, "mean_frequency_cm-1": null, "zero_point_energy_meV_per_atom": null, "vibrational_entropy_J_per_K_mol_atoms": null, "isochoric_heat_capacity_J_per_K_mol_atoms": null}, "structure": {"cell": {"a": 20.743, "b": 5.974, "c": 5.256, "beta": 91.94}, "sites": [["Mg", "8f", 0.2303, 0.1411, 0.2442], ["Sn", "4e", 0, 0.1899, 0.25], ["Ta", "8f", 0.1273, 0.3301, 0.7302], ["O", "8f", 0.0694, 0.1166, 0.6172], ["O", "8f", 0.0852, 0.4151, 0.0371], ["O", "8f", 0.1916, 0.3894, 0.4487], ["O", "8f", 0.1964, 0.1459, 0.8789]], "relaxed_in": "r²SCAN", "starting_structure": "a calculated one from the Materials Project"}, "ground_state": {"method": "r²SCAN", "program": "our DFT code", "energy_above_hull_meV_per_atom": 100, "magnetic_order": "none"}, "notes_on_the_results": {"notes": ["There are imaginary modes at 4 of the 6 wavevectors that were calculated. The lowest calculated mode is 61i cm⁻¹ at the zone-boundary point q = (1, 0, 0). It has 84% of its kinetic energy on Sn, and moves the atoms mostly along a. Sn moves furthest. So the crystal would distort at 0 K, unless zero-point motion prevents it. Heat can make such a structure stable, which harmonic phonons can't show.", "The sums over the modes don't count as values, since they need every mode to be real. With every imaginary mode, which is 1.4% of all, taken as a real one of the same size, the sums over the zone give a mean frequency of 351 cm⁻¹, a zero-point energy of 65.2 meV per atom, and at 298 K an entropy of 21.4 and a heat capacity of 19.1 J/(K·mol of atoms). The lowest gap in the spectrum runs from 540 to 547 cm⁻¹."]}, "run_times": {"this_property": ["Our DFT code, r²SCAN single point, 182 runs: from 7 s (26 atoms, 72 k-points) to 92 s (52 atoms, 36 k-points) on 16 vCPUs, summing to 84 min.", "Our DFT code, r²SCAN DFPT permittivity and Born charges with their ground state (26 atoms, 36 k-points, further k-points of its own for the field's response): 15 s on 16 vCPUs (AMD EPYC).", "phonopy, phonon spectrum and thermal properties from given force constants (26 atoms): 35 s on 4 vCPUs (Intel Xeon).", "phonopy, phonon density of states from given force constants (26 atoms): 12 s on 4 vCPUs (Intel Xeon).", "phonopy, phonon dispersion from given force constants (26 atoms): 2 s on 4 vCPUs (Intel Xeon).", "Together these used 22 vCPU-hours."]}}